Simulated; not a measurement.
{"formula": "Mg2GeO4", "space_group": "Fd-3m", "property": "Raman spectrum", "method": {"name": "harmonic modes at Γ, from force constants, Born charges and Raman tensors by perturbation theory in r²SCAN, with Placzek's formula for a powder's areas at 532 nm and 300 K, off resonance", "program": "The DFT code, with our own scripts for the modes, their symmetries and their areas", "known_error": "In our tests on 40 insulators, half of 110 measured Raman lines were met within 1.4%, and nine in ten within 7%; the line of largest area was the one that is measured strongest in 8 of 10 crystals (whose spectra we took from memory), and no efficiency was set against a measured one."}, "notes": ["Strongest means of largest area. Widths aren't calculated, and a narrow line may stand taller.", "The remaining notes are on the crystal's structure and ground state.", "The measured crystal that matches it was made under high pressure, and may be only metastable at normal pressure.", "The gap in r²SCAN is typically 20 to 30% too narrow, by our tests."], "caution": "The crystal's structure or ground state is in some doubt; see the notes after the results.", "values": {"lines_allowed_by_symmetry": 5, "strongest_line_cm-1": 771, "strongest_line_percent_of_area": 62, "strongest_line_efficiency_1e-9_per_cm_per_sr": 97, "total_efficiency_1e-9_per_cm_per_sr": 160, "lines": [{"frequency_cm-1": 212, "symmetry": "T2g", "area_percent_of_strongest": "<1", "kinetic_energy_and_motion": "Ge 76%, O 24%; shifts GeO₄ groups"}, {"frequency_cm-1": 666, "symmetry": "T2g", "area_percent_of_strongest": 60, "kinetic_energy_and_motion": "O 87%; stretches Ge–O antisymmetrically"}, {"frequency_cm-1": 771, "symmetry": "A1g", "area_percent_of_strongest": 100, "kinetic_energy_and_motion": "O 100%; stretches Ge–O symmetrically"}], "other_lines_cm-1": [343, 519], "optical_modes_by_where_symmetry_allows_them": {"Raman": "A1g + Eg + 3T2g", "infrared": "4T1u", "neither Raman nor infrared": "2A2u + 2Eu + T1g + 2T2u"}, "mean_electronic_permittivity": 3.17}, "structure": {"origin_choice": 2, "cell": {"a": 8.248}, "sites": [["Mg", "16c", 0, 0, 0], ["Ge", "8b", 0.375, 0.375, 0.375], ["O", "32e", 0.2502, 0.2502, 0.2502]], "relaxed_in": "r²SCAN", "starting_structure": "a measured one from the Crystallography Open Database"}, "measured": ["The measured highest zone-centre phonon that isn't an LO mode is 777 cm⁻¹, at room temperature (quoted by Pramanik et al., arXiv:2012.13310, 2020).", "A measured frequency includes anharmonicity, which a harmonic one leaves out, and a mode that the measurement doesn't see can lie higher."], "ground_state": {"method": "r²SCAN", "program": "dft", "energy_above_hull_meV_per_atom": 0, "magnetic_order": "none"}, "notes_on_the_results": {"notes": ["Of the 5 lines, 3 are described in full. What is described has about 99% of the area, and takes in every line that has 3% of the strongest one's area or more.", "A separate calculation of its harmonic spectrum, by frozen waves, found no imaginary mode at its own wavevectors.", "The remaining notes are on the crystal's structure and ground state.", "Learned potentials relaxed some other structures of this formula and put them higher, and DFT didn't calculate them, so one may still be lower."]}, "run_times": {"this_property": ["r²SCAN DFPT Γ-point phonons, permittivity and Born charges with their ground state (14 atoms, 4×4×4 k-mesh, 4×4×4 k-mesh for the field's response in a reduced basis): 1.7 min on 16 vCPUs (Intel Xeon).", "r²SCAN DFPT Raman tensors and χ⁽²⁾ with their ground state (14 atoms, 3×3×3 k-mesh, 6×6×6 k-mesh for the field's response in a reduced basis): 3.5 min on 16 vCPUs (AMD EPYC).", "Together these used 84 vCPU-minutes."]}}